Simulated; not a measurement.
{"pair": "F–Y", "atomic_numbers": [9, 39], "series": ["Short-range repulsion between F and another atom", "Short-range repulsion between Y and another atom"], "about": "The energy of two neutral atoms as they're pushed together, over that of the separate atoms in the same method. It sets how an ion scatters and slows in plasma etching, sputtering and implantation. Each value is that of the lowest electronic state found with the nuclei at rest. A real collision can be too fast to stay in that state, and can eject electrons, and in a solid the neighbours change the last few eV.", "method": "All-electron calculations in PySCF, spin-unrestricted, with scalar relativity (spin-free X2C), Gaussian nuclei, density fitting and no spin–orbit coupling. The basis is Dyall's uncontracted all-electron triple-zeta one, to which we added even-tempered diffuse functions, and d and f functions in its gaps. It has no counterpoise correction. Of the functionals, r²SCAN is the main one, and only ωB97M-V has a term for dispersion.", "search": "At each distance r²SCAN searched the spins and the numbers of filled σ, π, δ and φ orbitals, in the like double-zeta basis, with real orbitals and the symmetry C2v. It moved one electron at a time, tried the neighbouring distances' configurations and orbitals, and tried opposite spins on the two atoms. The other methods ranked up to twelve of its configurations within 2 eV of its lowest, in that basis. Its own lowest few and each of theirs were then run in the triple-zeta basis, where each method gives its lowest. They all start from r²SCAN's orbitals, so they can miss a state that it puts higher or lacks, as where Hartree–Fock would part the two spins further, or slide into another of the same symmetry. No solution's stability was tested, so one may be a saddle point, and too high. For each free atom, up to eight within 2 eV were run in every method. A d-block atom was also run from every high-spin filling of its s and d orbitals, and of their hybrids. Under about 100 eV, Hartree–Fock then made a like search of its own for the pair, and gives the lower of its two results. MP2 and CCSD(T) weren't run on that search's states.", "correlated_methods": "CCSD(T) is unrestricted MP2 in the triple-zeta basis, plus the difference between CCSD(T) and MP2 in the double-zeta one, without its highest empty orbitals. For the pair it's the lowest over the configurations that are lowest in r²SCAN, ωB97M-V or MP2. A run with an amplitude over 0.6 has broken down, and isn't counted, for the pair or for an atom. CCSD(T) also needs the same Hartree–Fock determinant in both bases. So under 100 eV it isn't given where a jump in the difference between their MP2 correlation energies suggests otherwise, as at about 0.2% of points. MP2 and CCSD(T) correlate the outer 36 of the 48 electrons, and are given only at distances where a gap still lies between those and the rest. In MP2 tests of four heavy pairs that freeze shallow shells, that raised the repulsion by up to 4% at 20 to 110 eV, and by up to 16% at a few eV.", "formulas": "ZBL, Kr–C and Molière aren't calculations of this pair. They're the general screened Coulomb formulas that simulators of sputtering and implantation use, with the last two on Firsov's screening length, as in SDTrimSP's manual (Mutzke et al., report IPP 2019-02).", "numerical_checks": "A sample of 89 pairs was searched again, about twice as widely. Atoms with open d shells are the hardest to search, and there is one such atom in 39 of those pairs, and two in 14. Of the sample's 1845 distances, the second search was over 0.05 eV lower at 5 (at worst by 0.08 eV, for Mg–La at 2.2 Å, or 4% of its energy of 2.11 eV), and the first at 4 (at worst by 0.12 eV, for Br–Zr at 2 Å, or 7.1% of its energy of -1.67 eV). At 24 test geometries of 12 pairs, a much finer grid, exact integrals on the same density, and dropping fewer nearly dependent functions each moved r²SCAN's repulsion by at most 0.004 eV, and at most 0.7%.", "lab_check": "This sort of pair hasn't been checked against measurements, which we have only for pairs of noble gases. Pairs of noble gases missed our check against 26 curves of 14 pairs, which were fitted to the scattering of fast beams between 1954 and 1974, and mostly come from one review (Leonas, Sov. Phys. Usp. 15, 266 (1973)). At the middles of those curves, from 0.4 to 78 eV, r²SCAN's closest approach is off by a mean 5.4% (the mark was 5%, the signed mean is +3.7% and the worst 13%), CCSD(T)'s by 5.4% and the ZBL formula's by 9.7%. In its changes between pairs, of a mean 0.61 Å, r²SCAN is off by 21% (the mark was a third), with the right sign in 219 of the 222 over 0.1 Å.", "free_atoms_in_r²SCAN": {"F": {"spin": 1, "highest_filled_level_eV": -10.77}, "Y": {"spin": 1, "highest_filled_level_eV": -3.2}}, "energies_eV": [{"distance_Å": 0.15, "r²SCAN": 11526.1, "LDA": 11513.5, "PBE0": 11523.4, "ωB97M-V": 11526.7, "Hartree–Fock": 11531.1, "MP2": 11525.7, "CCSD(T)": 11526.8, "ZBL": 11659.2, "Kr–C": 11606.3, "Molière": 11137.0}, {"distance_Å": 0.2, "r²SCAN": 6773.9, "LDA": 6761.6, "PBE0": 6772.3, "ωB97M-V": 6775.6, "Hartree–Fock": 6783.5, "MP2": 6776.4, "CCSD(T)": 6777.9, "ZBL": 6695.6, "Kr–C": 6706.8, "Molière": 6487.0}, {"distance_Å": 0.25, "r²SCAN": 4277.5, "LDA": 4267.6, "PBE0": 4276.6, "ωB97M-V": 4279.4, "Hartree–Fock": 4287.0, "MP2": 4280.3, "CCSD(T)": 4281.6, "ZBL": 4176.2, "Kr–C": 4227.4, "Molière": 4158.1}, {"distance_Å": 0.3, "r²SCAN": 2805.9, "LDA": 2797.3, "PBE0": 2804.8, "ωB97M-V": 2806.8, "Hartree–Fock": 2812.7, "MP2": 2806.8, "CCSD(T)": 2807.7, "ZBL": 2753.7, "Kr–C": 2818.5, "Molière": 2843.9}, {"distance_Å": 0.35, "r²SCAN": 1908.8, "LDA": 1901.3, "PBE0": 1907.8, "ωB97M-V": 1909.5, "Hartree–Fock": 1914.1, "MP2": 1909.2, "CCSD(T)": 1909.9, "ZBL": 1891.8, "Kr–C": 1955.0, "Molière": 2036.4}, {"distance_Å": 0.4, "r²SCAN": 1345.7, "LDA": 1339.0, "PBE0": 1344.8, "ωB97M-V": 1346.4, "Hartree–Fock": 1350.3, "MP2": 1346.0, "CCSD(T)": 1346.7, "ZBL": 1342.1, "Kr–C": 1397.1, "Molière": 1507.3}, {"distance_Å": 0.45, "r²SCAN": 980.0, "LDA": 974.0, "PBE0": 979.4, "ωB97M-V": 980.8, "Hartree–Fock": 984.5, "MP2": 980.5, "CCSD(T)": 981.1, "ZBL": 977.1, "Kr–C": 1022.4, "Molière": 1143.3}, {"distance_Å": 0.5, "r²SCAN": 732.4, "LDA": 726.9, "PBE0": 731.8, "ωB97M-V": 733.2, "Hartree–Fock": 736.8, "MP2": 732.9, "CCSD(T)": 733.5, "ZBL": 726.7, "Kr–C": 762.8, "Molière": 883.2}, {"distance_Å": 0.6, "r²SCAN": 422.1, "LDA": 417.8, "PBE0": 421.7, "ωB97M-V": 423.0, "Hartree–Fock": 426.2, "MP2": 422.7, "CCSD(T)": 423.2, "ZBL": 422.9, "Kr–C": 445.2, "Molière": 548.0}, {"distance_Å": 0.7, "r²SCAN": 241.7, "LDA": 238.5, "PBE0": 241.5, "ωB97M-V": 242.6, "Hartree–Fock": 245.2, "MP2": 242.3, "CCSD(T)": 242.7, "ZBL": 259.2, "Kr–C": 273.0, "Molière": 352.3}, {"distance_Å": 0.8, "r²SCAN": 138.7, "LDA": 136.1, "PBE0": 138.5, "ωB97M-V": 139.3, "Hartree–Fock": 140.9, "MP2": 138.9, "CCSD(T)": 139.3, "ZBL": 165.1, "Kr–C": 174.0, "Molière": 232.0}, {"distance_Å": 0.9, "r²SCAN": 80.58, "LDA": 78.42, "PBE0": 80.41, "ωB97M-V": 81.15, "Hartree–Fock": 82.64, "MP2": 80.83, "CCSD(T)": 81.25, "ZBL": 108.3, "Kr–C": 114.2, "Molière": 155.4}, {"distance_Å": 1.0, "r²SCAN": 47.44, "LDA": 45.55, "PBE0": 47.33, "ωB97M-V": 47.7, "Hartree–Fock": 49.44, "MP2": 47.39, "CCSD(T)": 47.7, "ZBL": 72.74, "Kr–C": 76.72, "Molière": 105.4}, {"distance_Å": 1.1, "r²SCAN": 27.68, "LDA": 25.54, "PBE0": 27.33, "ωB97M-V": 27.53, "Hartree–Fock": 29.48, "MP2": 27.26, "CCSD(T)": 27.62, "ZBL": 49.85, "Kr–C": 52.5, "Molière": 72.26}, {"distance_Å": 1.2, "r²SCAN": 14.94, "LDA": 12.91, "PBE0": 14.65, "ωB97M-V": 14.82, "Hartree–Fock": 16.91, "MP2": 14.52, "CCSD(T)": 14.93, "ZBL": 34.76, "Kr–C": 36.45, "Molière": 49.96}, {"distance_Å": 1.3, "r²SCAN": 6.599, "LDA": 4.654, "PBE0": 6.355, "ωB97M-V": 6.482, "Hartree–Fock": 8.648, "MP2": 6.12, "CCSD(T)": 6.578, "ZBL": 24.61, "Kr–C": 25.6, "Molière": 34.78}, {"distance_Å": 1.4, "r²SCAN": 1.09, "LDA": -0.751, "PBE0": 0.895, "ωB97M-V": 0.969, "Hartree–Fock": 3.122, "MP2": 0.555, "CCSD(T)": 1.027, "ZBL": 17.66, "Kr–C": 18.15, "Molière": 24.36}, {"distance_Å": 1.5, "r²SCAN": -2.469, "LDA": -4.196, "PBE0": -2.62, "ωB97M-V": -2.603, "Hartree–Fock": -0.516, "MP2": -3.047, "CCSD(T)": -2.587, "ZBL": 12.84, "Kr–C": 12.96, "Molière": 17.15}, {"distance_Å": 1.6, "r²SCAN": -4.666, "LDA": -6.284, "PBE0": -4.781, "ωB97M-V": -4.82, "Hartree–Fock": -2.814, "MP2": -5.274, "CCSD(T)": -4.84, "ZBL": 9.452, "Kr–C": 9.315, "Molière": 12.12}], "closest_approach": {"about": "The turning point of a head-on collision with that energy in the centre-of-mass frame, by interpolating each method's energies.", "values": [{"energy_eV": 1, "distance_Å": {"r²SCAN": 1.402, "LDA": 1.362, "PBE0": 1.398, "ωB97M-V": 1.399, "Hartree–Fock": 1.453, "MP2": 1.39, "CCSD(T)": 1.401, "ZBL": 2.453, "Kr–C": 2.309, "Molière": 2.349}, "formulas'_errors_in_%_of_r²SCAN's_distance": {"ZBL": 74.9, "Kr–C": 64.7, "Molière": 67.5}, "of_the_methods_but_Hartree–Fock": {"spread_in_%_of_r²SCAN's_distance": 2.8, "against_ZBL": "all stop the atoms closer together"}}, {"energy_eV": 3, "distance_Å": {"r²SCAN": 1.36, "LDA": 1.326, "PBE0": 1.356, "ωB97M-V": 1.358, "Hartree–Fock": 1.403, "MP2": 1.351, "CCSD(T)": 1.359, "ZBL": 2.009, "Kr–C": 1.954, "Molière": 2.014}, "formulas'_errors_in_%_of_r²SCAN's_distance": {"ZBL": 47.7, "Kr–C": 43.7, "Molière": 48.0}, "of_the_methods_but_Hartree–Fock": {"spread_in_%_of_r²SCAN's_distance": 2.5, "against_ZBL": "all stop the atoms closer together"}}, {"energy_eV": 10, "distance_Å": {"r²SCAN": 1.254, "LDA": 1.231, "PBE0": 1.251, "ωB97M-V": 1.253, "Hartree–Fock": 1.281, "MP2": 1.249, "CCSD(T)": 1.254, "ZBL": 1.581, "Kr–C": 1.578, "Molière": 1.656}, "formulas'_errors_in_%_of_r²SCAN's_distance": {"ZBL": 26.1, "Kr–C": 25.9, "Molière": 32.1}, "of_the_methods_but_Hartree–Fock": {"spread_in_%_of_r²SCAN's_distance": 1.9, "against_ZBL": "all stop the atoms closer together"}}, {"energy_eV": 30, "distance_Å": {"r²SCAN": 1.086, "LDA": 1.073, "PBE0": 1.084, "ωB97M-V": 1.085, "Hartree–Fock": 1.097, "MP2": 1.083, "CCSD(T)": 1.085, "ZBL": 1.242, "Kr–C": 1.255, "Molière": 1.341}, "formulas'_errors_in_%_of_r²SCAN's_distance": {"ZBL": 14.4, "Kr–C": 15.6, "Molière": 23.6}, "of_the_methods_but_Hartree–Fock": {"spread_in_%_of_r²SCAN's_distance": 1.1, "against_ZBL": "all stop the atoms closer together"}}, {"energy_eV": 100, "distance_Å": {"r²SCAN": 0.86, "LDA": 0.856, "PBE0": 0.86, "ωB97M-V": 0.861, "Hartree–Fock": 0.864, "MP2": 0.86, "CCSD(T)": 0.861, "ZBL": 0.92, "Kr–C": 0.933, "Molière": 1.014}, "formulas'_errors_in_%_of_r²SCAN's_distance": {"ZBL": 6.9, "Kr–C": 8.5, "Molière": 17.9}, "of_the_methods_but_Hartree–Fock": {"spread_in_%_of_r²SCAN's_distance": 0.6, "against_ZBL": "all stop the atoms closer together"}}, {"energy_eV": 300, "distance_Å": {"r²SCAN": 0.661, "LDA": 0.659, "PBE0": 0.661, "ωB97M-V": 0.662, "Hartree–Fock": 0.664, "MP2": 0.662, "CCSD(T)": 0.662, "ZBL": 0.669, "Kr–C": 0.68, "Molière": 0.738}, "formulas'_errors_in_%_of_r²SCAN's_distance": {"ZBL": 1.2, "Kr–C": 2.8, "Molière": 11.6}, "of_the_methods_but_Hartree–Fock": {"spread_in_%_of_r²SCAN's_distance": 0.4, "against_ZBL": "all stop the atoms closer together"}}, {"energy_eV": 1000, "distance_Å": {"r²SCAN": 0.4467, "LDA": 0.4457, "PBE0": 0.4466, "ωB97M-V": 0.4468, "Hartree–Fock": 0.4474, "MP2": 0.4468, "CCSD(T)": 0.4469, "ZBL": 0.4462, "Kr–C": 0.4537, "Molière": 0.4756}, "formulas'_errors_in_%_of_r²SCAN's_distance": {"ZBL": -0.1, "Kr–C": 1.6, "Molière": 6.5}, "of_the_methods_but_Hartree–Fock": {"spread_in_%_of_r²SCAN's_distance": 0.3, "against_ZBL": "they disagree on the sign"}}, {"energy_eV": 3000, "distance_Å": {"r²SCAN": 0.2917, "LDA": 0.2914, "PBE0": 0.2917, "ωB97M-V": 0.2918, "Hartree–Fock": 0.292, "MP2": 0.2918, "CCSD(T)": 0.2918, "ZBL": 0.2893, "Kr–C": 0.2919, "Molière": 0.2925}, "formulas'_errors_in_%_of_r²SCAN's_distance": {"ZBL": -0.9, "Kr–C": 0.1, "Molière": 0.3}, "of_the_methods_but_Hartree–Fock": {"spread_in_%_of_r²SCAN's_distance": 0.2, "against_ZBL": "all stop the atoms farther apart"}}]}, "momentum_transfer_cross_section": {"about": "The classical scattering integral of 1 − cos θ over the impact area, at that energy in the centre-of-mass frame, by our own quadrature. A calculated curve counts only where it's positive, so the pair's attraction is left out. The nuclear stopping is the energy that the moving atom loses to one at rest, integrated over the impact area, and so is that area times half its loss in a head-on collision. It's for the elements' mean masses, and leaves out electronic stopping.", "values": [{"energy_eV": 100, "area_Å²": {"r²SCAN": 2.74, "LDA": 2.7, "PBE0": 2.73, "ωB97M-V": 2.74, "Hartree–Fock": 2.77, "MP2": 2.74, "CCSD(T)": 2.74, "ZBL": 3.21, "Kr–C": 3.31, "Molière": 3.87}, "formulas'_errors_in_%_of_r²SCAN's_area": {"ZBL": 17.5, "Kr–C": 21.0, "Molière": 41.5}, "nuclear_stopping": {"F on Y": {"energy_in_the_laboratory_eV": 121, "eV_Å²": {"r²SCAN": 96.3, "ZBL": 113.0}}, "Y on F": {"energy_in_the_laboratory_eV": 568, "eV_Å²": {"r²SCAN": 451.0, "ZBL": 530.0}}}}, {"energy_eV": 300, "area_Å²": {"r²SCAN": 1.67, "LDA": 1.66, "PBE0": 1.67, "ωB97M-V": 1.67, "Hartree–Fock": 1.68, "MP2": 1.67, "CCSD(T)": 1.67, "ZBL": 1.77, "Kr–C": 1.83, "Molière": 2.17}, "formulas'_errors_in_%_of_r²SCAN's_area": {"ZBL": 5.9, "Kr–C": 9.3, "Molière": 29.7}, "nuclear_stopping": {"F on Y": {"energy_in_the_laboratory_eV": 364, "eV_Å²": {"r²SCAN": 176.0, "ZBL": 187.0}}, "Y on F": {"energy_in_the_laboratory_eV": 1704, "eV_Å²": {"r²SCAN": 825.0, "ZBL": 874.0}}}}, {"energy_eV": 1000, "area_Å²": {"r²SCAN": 0.834, "LDA": 0.83, "PBE0": 0.834, "ωB97M-V": 0.835, "Hartree–Fock": 0.838, "MP2": 0.835, "CCSD(T)": 0.835, "ZBL": 0.827, "Kr–C": 0.856, "Molière": 0.977}, "formulas'_errors_in_%_of_r²SCAN's_area": {"ZBL": -0.9, "Kr–C": 2.5, "Molière": 17.1}, "nuclear_stopping": {"F on Y": {"energy_in_the_laboratory_eV": 1214, "eV_Å²": {"r²SCAN": 294.0, "ZBL": 291.0}}, "Y on F": {"energy_in_the_laboratory_eV": 5680, "eV_Å²": {"r²SCAN": 1370.0, "ZBL": 1360.0}}}}, {"energy_eV": 3000, "area_Å²": {"r²SCAN": 0.374, "LDA": 0.373, "PBE0": 0.374, "ωB97M-V": 0.375, "Hartree–Fock": 0.375, "MP2": 0.375, "CCSD(T)": 0.375, "ZBL": 0.37, "Kr–C": 0.38, "Molière": 0.4}, "formulas'_errors_in_%_of_r²SCAN's_area": {"ZBL": -1.3, "Kr–C": 1.4, "Molière": 6.8}, "nuclear_stopping": {"F on Y": {"energy_in_the_laboratory_eV": 3641, "eV_Å²": {"r²SCAN": 396.0, "ZBL": 390.0}}, "Y on F": {"energy_in_the_laboratory_eV": 17039, "eV_Å²": {"r²SCAN": 1850.0, "ZBL": 1830.0}}}}]}, "electronic_states": {"about": "In r²SCAN. The screening is the energy as a share of the bare nuclei's repulsion. The spin is the excess of electrons with one spin over those with the other, or 2S. Where S² is well over S(S + 1), the determinant mixes several spin states, and its spin needn't be the true ground state's. Other methods' spins are given where their lowest configuration's differs. A dipole is positive if the second atom's end is. The next configuration's energy is over the lowest's, and is given only where one that was run lies within 1 eV. It has to differ in its numbers of σ, π, δ or φ electrons, or of doubly filled orbitals.", "values": [{"distance_Å": 0.15, "screening": 0.342, "electrons": "20 σ, 20 π, 8 δ", "spin": 0, "S²": 0.0, "highest_filled_level_eV": -4.81, "dipole_D": 2.91, "starts_tried": 6}, {"distance_Å": 0.2, "screening": 0.268, "electrons": "20 σ, 20 π, 8 δ", "spin": 2, "S²": 2.0, "highest_filled_level_eV": -4.58, "dipole_D": 0.42, "starts_tried": 14}, {"distance_Å": 0.25, "screening": 0.212, "electrons": "21 σ, 20 π, 7 δ", "spin": 2, "S²": 2.0, "highest_filled_level_eV": -3.94, "dipole_D": 0.17, "next_configuration_eV": 0.8, "starts_tried": 19}, {"distance_Å": 0.3, "screening": 0.167, "electrons": "22 σ, 20 π, 6 δ", "spin": 0, "S²": 1.0, "highest_filled_level_eV": -4.94, "dipole_D": 2.35, "spin_in_other_methods": {"LDA": 2, "PBE0": 2, "ωB97M-V": 2, "Hartree–Fock": 2, "MP2": 2, "CCSD(T)": 2}, "next_configuration_eV": 0.18, "starts_tried": 13}, {"distance_Å": 0.35, "screening": 0.132, "electrons": "22 σ, 20 π, 6 δ", "spin": 0, "S²": 1.0, "highest_filled_level_eV": -5.13, "dipole_D": 2.76, "spin_in_other_methods": {"LDA": 2, "PBE0": 2, "ωB97M-V": 2, "Hartree–Fock": 2, "MP2": 2, "CCSD(T)": 2}, "next_configuration_eV": 0.9, "starts_tried": 12}, {"distance_Å": 0.4, "screening": 0.106, "electrons": "22 σ, 20 π, 6 δ", "spin": 0, "S²": 1.0, "highest_filled_level_eV": -5.06, "dipole_D": 3.04, "spin_in_other_methods": {"LDA": 2, "PBE0": 2, "ωB97M-V": 2, "Hartree–Fock": 2, "MP2": 2, "CCSD(T)": 2}, "next_configuration_eV": 0.9, "starts_tried": 12}, {"distance_Å": 0.45, "screening": 0.0873, "electrons": "22 σ, 20 π, 6 δ", "spin": 0, "S²": 1.0, "highest_filled_level_eV": -4.81, "dipole_D": 3.15, "spin_in_other_methods": {"LDA": 2, "PBE0": 2, "ωB97M-V": 2, "Hartree–Fock": 2, "MP2": 2, "CCSD(T)": 2}, "next_configuration_eV": 0.89, "starts_tried": 15}, {"distance_Å": 0.5, "screening": 0.0724, "electrons": "22 σ, 20 π, 6 δ", "spin": 0, "S²": 1.01, "highest_filled_level_eV": -4.57, "dipole_D": 3.08, "spin_in_other_methods": {"LDA": 2, "PBE0": 2, "ωB97M-V": 2, "Hartree–Fock": 2, "MP2": 2, "CCSD(T)": 2}, "next_configuration_eV": 0.88, "starts_tried": 19}, {"distance_Å": 0.6, "screening": 0.0501, "electrons": "22 σ, 20 π, 6 δ", "spin": 0, "S²": 1.01, "highest_filled_level_eV": -3.82, "dipole_D": 2.19, "spin_in_other_methods": {"LDA": 2, "PBE0": 2, "ωB97M-V": 2, "Hartree–Fock": 2, "MP2": 2, "CCSD(T)": 2}, "next_configuration_eV": 0.82, "starts_tried": 19}, {"distance_Å": 0.7, "screening": 0.0335, "electrons": "22 σ, 20 π, 6 δ", "spin": 0, "S²": 1.01, "highest_filled_level_eV": -2.17, "dipole_D": 0.15, "spin_in_other_methods": {"LDA": 2, "PBE0": 2, "ωB97M-V": 2, "Hartree–Fock": 2, "MP2": 2, "CCSD(T)": 2}, "next_configuration_eV": 0.7, "starts_tried": 17}, {"distance_Å": 0.8, "screening": 0.022, "electrons": "23 σ, 20 π, 5 δ", "spin": 2, "S²": 2.0, "highest_filled_level_eV": -2.7, "dipole_D": -2.28, "next_configuration_eV": 0.18, "starts_tried": 19}, {"distance_Å": 0.9, "screening": 0.0143, "electrons": "23 σ, 20 π, 5 δ", "spin": 2, "S²": 2.0, "highest_filled_level_eV": -2.75, "dipole_D": -2.97, "next_configuration_eV": 0.83, "starts_tried": 17}, {"distance_Å": 1.0, "screening": 0.00939, "electrons": "23 σ, 20 π, 5 δ", "spin": 2, "S²": 2.0, "highest_filled_level_eV": -2.43, "dipole_D": -3.2, "spin_in_other_methods": {"ωB97M-V": 0, "MP2": 0, "CCSD(T)": 0}, "next_configuration_eV": 0.41, "starts_tried": 18}, {"distance_Å": 1.1, "screening": 0.00602, "electrons": "24 σ, 20 π, 4 δ", "spin": 0, "S²": 0.0, "highest_filled_level_eV": -3.34, "dipole_D": -3.27, "next_configuration_eV": 0.04, "starts_tried": 14}, {"distance_Å": 1.2, "screening": 0.00355, "electrons": "24 σ, 20 π, 4 δ", "spin": 0, "S²": 0.0, "highest_filled_level_eV": -3.41, "dipole_D": -2.79, "next_configuration_eV": 0.35, "starts_tried": 12}, {"distance_Å": 1.3, "screening": 0.0017, "electrons": "24 σ, 20 π, 4 δ", "spin": 0, "S²": 0.0, "highest_filled_level_eV": -3.51, "dipole_D": -2.12, "next_configuration_eV": 0.51, "starts_tried": 12}, {"distance_Å": 1.4, "screening": 0.000302, "electrons": "24 σ, 20 π, 4 δ", "spin": 0, "S²": 0.0, "highest_filled_level_eV": -3.62, "dipole_D": -1.43, "next_configuration_eV": 0.57, "starts_tried": 12}, {"distance_Å": 1.5, "screening": -0.000733, "electrons": "24 σ, 20 π, 4 δ", "spin": 0, "S²": 0.0, "highest_filled_level_eV": -3.73, "dipole_D": -0.79, "next_configuration_eV": 0.55, "starts_tried": 12}, {"distance_Å": 1.6, "screening": -0.00148, "electrons": "24 σ, 20 π, 4 δ", "spin": 0, "S²": 0.0, "highest_filled_level_eV": -3.85, "dipole_D": -0.17, "next_configuration_eV": 0.49, "starts_tried": 12}]}, "convergence_with_the_basis": [{"distance_Å": 0.3, "r²SCAN_eV": {"double_zeta": 2820.7, "triple_zeta": 2805.9, "quadruple_zeta": 2804.5}, "triple_over_quadruple_in_%": 0.1}, {"distance_Å": 0.7, "r²SCAN_eV": {"double_zeta": 243.8, "triple_zeta": 241.7, "quadruple_zeta": 241.3}, "triple_over_quadruple_in_%": 0.2}, {"distance_Å": 1.1, "r²SCAN_eV": {"double_zeta": 27.96, "triple_zeta": 27.68, "quadruple_zeta": 27.6}, "triple_over_quadruple_in_%": 0.3}, {"distance_Å": 1.3, "r²SCAN_eV": {"double_zeta": 6.707, "triple_zeta": 6.599, "quadruple_zeta": 6.56}, "triple_over_quadruple_in_%": 0.6}], "against_VASP": {"about": "How close VASP's PAW files can come. These are other runs than those above: r²SCAN without spin and with Fermi smearing of 0.3 eV, for the pair and its atoms, so that both codes treat spin and occupations alike. The values are free energies. VASP had its PBE-made files, a cubic box of 11 Å and the stated cutoff. Its error is against PySCF with all electrons, and includes those of its frozen cores, its overlapping spheres, its cutoff and its box, and that of PySCF's basis. The box's reached 3.5% in tests with Cs, at 3 eV. VASP's error is given as a percentage only where the all-electron repulsion is over 3 eV. A null is a run that didn't converge or finish, as VASP's may not where its spheres overlap far.", "values": [{"distance_Å": 0.7, "all_electrons_eV": 241.3, "VASP_eV": {"F and Y_sv at 400 eV": 260.1, "F_h_GW and Y_sv_GW at 900 eV": 253.8}, "error_in_%": {"F and Y_sv at 400 eV": 7.8, "F_h_GW and Y_sv_GW at 900 eV": 5.2}}, {"distance_Å": 0.8, "all_electrons_eV": 138.0, "VASP_eV": {"F and Y_sv at 400 eV": 161.0, "F_h_GW and Y_sv_GW at 900 eV": 144.3}, "error_in_%": {"F and Y_sv at 400 eV": 16.7, "F_h_GW and Y_sv_GW at 900 eV": 4.6}}, {"distance_Å": 0.9, "all_electrons_eV": 79.96, "VASP_eV": {"F and Y_sv at 400 eV": 102.1, "F_h_GW and Y_sv_GW at 900 eV": 82.02}, "error_in_%": {"F and Y_sv at 400 eV": 27.7, "F_h_GW and Y_sv_GW at 900 eV": 2.6}}, {"distance_Å": 1.0, "all_electrons_eV": 46.75, "VASP_eV": {"F and Y_sv at 400 eV": 65.42, "F_h_GW and Y_sv_GW at 900 eV": 47.22}, "error_in_%": {"F and Y_sv at 400 eV": 39.9, "F_h_GW and Y_sv_GW at 900 eV": 1.0}}, {"distance_Å": 1.1, "all_electrons_eV": 26.87, "VASP_eV": {"F and Y_sv at 400 eV": 40.26, "F_h_GW and Y_sv_GW at 900 eV": 26.9}, "error_in_%": {"F and Y_sv at 400 eV": 49.8, "F_h_GW and Y_sv_GW at 900 eV": 0.1}}, {"distance_Å": 1.2, "all_electrons_eV": 14.27, "VASP_eV": {"F and Y_sv at 400 eV": 22.36, "F_h_GW and Y_sv_GW at 900 eV": 14.23}, "error_in_%": {"F and Y_sv at 400 eV": 56.6, "F_h_GW and Y_sv_GW at 900 eV": -0.3}}, {"distance_Å": 1.3, "all_electrons_eV": 5.982, "VASP_eV": {"F and Y_sv at 400 eV": 9.985, "F_h_GW and Y_sv_GW at 900 eV": 5.944}, "error_in_%": {"F and Y_sv at 400 eV": 66.9, "F_h_GW and Y_sv_GW at 900 eV": -0.6}}, {"distance_Å": 1.4, "all_electrons_eV": 0.492, "VASP_eV": {"F and Y_sv at 400 eV": 2.06, "F_h_GW and Y_sv_GW at 900 eV": 0.451}}, {"distance_Å": 1.5, "all_electrons_eV": -3.063, "VASP_eV": {"F and Y_sv at 400 eV": -2.594, "F_h_GW and Y_sv_GW at 900 eV": -3.099}}, {"distance_Å": 1.6, "all_electrons_eV": -5.266, "VASP_eV": {"F and Y_sv at 400 eV": -5.158, "F_h_GW and Y_sv_GW at 900 eV": -5.287}}, {"distance_Å": 1.8, "all_electrons_eV": -7.171, "VASP_eV": {"F and Y_sv at 400 eV": -7.161, "F_h_GW and Y_sv_GW at 900 eV": -7.176}}, {"distance_Å": 2.0, "all_electrons_eV": -7.353, "VASP_eV": {"F and Y_sv at 400 eV": -7.357, "F_h_GW and Y_sv_GW at 900 eV": -7.349}}]}, "run_times": ["a free atom's levels in PySCF, in r²SCAN and then Hartree–Fock, to choose its frozen core, 2 runs (1 atoms): 3 to 4 s each on 16 vCPUs (AMD EPYC).", "all-electron runs of a free atom in PySCF: a search of its configurations in r²SCAN, and then LDA, PBE0, ωB97M-V, Hartree–Fock, MP2 and CCSD(T), 2 runs (1 atoms): 6 to 431 s each on 16 vCPUs (AMD EPYC).", "all-electron runs of the pair at each distance in PySCF: a search of its configurations in r²SCAN, and then LDA, PBE0, ωB97M-V, Hartree–Fock, MP2 and CCSD(T) (2 atoms): 2,210 s on 32 vCPUs (AMD EPYC).", "a search of the pair's configurations, in all-electron Hartree–Fock in PySCF (2 atoms): 397 s on 16 vCPUs (AMD EPYC).", "all-electron runs of a free atom in PySCF, from each high-spin filling of its s and d orbitals: r²SCAN, LDA, PBE0, ωB97M-V, Hartree–Fock, MP2 and CCSD(T) (1 atoms): 219 s on 16 vCPUs (AMD EPYC).", "all-electron r²SCAN single points without spin in PySCF, of the pair and its atoms (2 atoms): 71 s on 16 vCPUs (AMD EPYC)."]}